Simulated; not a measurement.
{"formula": "Sc3AsP2", "space_group": "Pnma", "property": "electric field gradients and quadrupole couplings", "method": {"name": "r²SCAN", "program": "dft", "known_error": "In our tests on 74 crystals, 83 quadrupole couplings of various elements lay typically 10% from the measured ones, and within 25% four times in five, though small ones can be far off."}, "caution": "Some of these results are doubtful; see the notes after them.", "structure": {"cell": {"a": 7.597, "b": 5.372, "c": 11.39}, "sites": [["Sc", "4c", 0.1199, 0.25, 0.0858], ["Sc", "4c", 0.1251, 0.25, 0.7496], ["Sc", "4c", 0.1303, 0.25, 0.4145], ["As", "4c", 0.3744, 0.25, 0.9182], ["P", "4c", 0.375, 0.25, 0.2484], ["P", "4c", 0.3758, 0.25, 0.5837]], "relaxed_in": "r²SCAN", "starting_structure": "a calculated one from the Alexandria database"}, "values": {"sites": null}, "ground_state": {"method": "r²SCAN", "program": "dft", "energy_above_hull_meV_per_atom": 7, "magnetic_order": "none"}, "notes_on_the_results": {"notes": ["The gradients are for atoms at rest. Vzz is the tensor's principal value of largest size, in 10²¹ V/m², and η its asymmetry. C_Q is the size of eQVzz/h, for ⁷⁵As, which has spin 3/2 and Q = +311 mb (Stone, IAEA, INDC(NDS)-0833, 2021). A site's number counts its element's sites in the structure's order. None is given as a value, since a gradient at As didn't settle.", "The gradient at As didn't settle, since its Vzz of about −0.63 changes by 0.19 on a coarser mesh of k-points.", "Vzz at other sites: Sc1 +0.12, Sc2 +0.07, Sc3 −0.15, P1 +0.19, P2 +0.07 (with η = 0.85, so of unsure sign). Vzz at P is unsure, since it changes much with the k-points.", "At another element's site that isn't called unsure, a coarser mesh of k-points may change the gradient by up to a quarter, or by 0.04 × 10²¹ V/m² where it is small."]}, "run_times": {"this_property": ["r²SCAN single point with electric field gradients, 2 runs (24 atoms): 18 s (384 k-points) and 25 s (210 k-points) on 16 vCPUs."]}}